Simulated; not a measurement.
{"formula": "Bi3ScO6", "space_group": "R-3", "property": "Bader charges", "method": {"name": "r²SCAN, with Bader's analysis of the density", "program": "our DFT code", "known_error": "In our tests on over 100 crystals, our DFT code's and VASP's mean charges of an element differed by 0.01 e in the median, and by about 0.3 e at most, in perchlorates, where our DFT code's match a calculation with all the electrons."}, "notes": ["Sites are numbered by element in the order of the structure's list, and are given only where an element's atoms differ by 0.05 e or more.", "A Bader charge is not an oxidation state: in a salt it's usually smaller, and in an alloy it also counts how the atoms share the space.", "Our own script averages the atoms' charges, and gives any maximum of the density on a bond between two like atoms of a non-metal or metalloid to those atoms.", "The values leave out spin–orbit coupling.", "The remaining notes are on the crystal's structure and ground state.", "With spin–orbit coupling a gap in r²SCAN is usually too narrow, so it needn't be nearer the real one than the gap without."], "structure": {"cell": {"a": 10.219, "c": 10.647}, "sites": [["Bi", "18f", 0.0488, 0.2577, 0.2023], ["Sc", "3a", 0, 0, 0], ["Sc", "3b", 0, 0, 0.5], ["O", "18f", 0.0213, 0.1723, 0.8767], ["O", "18f", 0.0533, 0.1965, 0.3928]], "relaxed_in": "r²SCAN", "starting_structure": "a calculated one from the Alexandria database"}, "values": {"mean_charges_e": {"Bi": 1.9, "Sc": 2.1, "O": -1.3}, "charges_of_unlike_sites_e": {"Sc1": 2.07, "Sc2": 2.14}, "mean_basin_volumes_Å3": {"Bi": 20.0, "Sc": 8.4, "O": 15.3}}, "ground_state": {"method": "r²SCAN", "program": "our DFT code", "energy_above_hull_meV_per_atom": 59, "magnetic_order": "none"}, "notes_on_the_results": {"notes": ["The remaining notes are on the crystal's structure and ground state.", "Without spin–orbit coupling, a wide gap in r²SCAN of an oxide of Bi is typically within about 10% of the measured edge of absorption."]}, "run_times": {"this_property": ["Our DFT code, r²SCAN single point with Bader charges (20 atoms, 128 k-points): 8 s on 16 vCPUs (AMD EPYC)."]}}